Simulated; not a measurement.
{"formula": "BaMg2AgAu", "space_group": "I4mm", "property": "plasma frequency and Fermi velocity", "method": {"name": "r²SCAN", "program": "The DFT code and BoltzTraP2 26.3.1", "known_error": "In our tests on 28 metals, its plasma frequencies missed the measured ones by 13% in the median and were mostly too high, most of all in the magnets Fe and FeSn, at 1.7 and 2.6 times the measured."}, "notes": ["BoltzTraP2 interpolated the bands from 338 irreducible k-points. The sums over the Fermi surface are at 300 K, without spin–orbit coupling. The plasma frequency is Drude's, unscreened. All electrons are taken to have one mean free path λ, which isn't calculated. Correlations that make electrons heavier are left out."], "structure": {"cell": {"a": 4.506, "c": 12.744}, "sites": [["Ba", "2a", 0, 0, 0], ["Mg", "4b", 0, 0.5, 0.2445], ["Ag", "2a", 0, 0, 0.3829], ["Au", "2a", 0, 0, 0.6168]], "relaxed_in": "r²SCAN", "starting_structure": "a calculated one from the Open Quantum Materials Database"}, "values": {"plasma_frequency_eV": 4.63, "rms_fermi_velocity_1e5_m_per_s": 6.9, "resistivity_times_mean_free_path_1e-16_ohm_m2": 16.7, "lowest_plasma_frequency_eV": 4.06, "highest_plasma_frequency_eV": 4.89, "resistivity_times_mean_free_path_along_best_axis_1e-16_ohm_m2": 14.8, "resistivity_times_mean_free_path_along_worst_axis_1e-16_ohm_m2": 22.5}, "ground_state": {"method": "r²SCAN", "program": "dft", "energy_above_hull_meV_per_atom": 20, "magnetic_order": "none"}, "notes_on_the_results": {"notes": ["The plasma frequency is 4.89 eV in the ab plane and 4.06 along c, with a root mean square of 4.63. On their own k-mesh, these sums have 0.45 states per eV and atom at the Fermi level.", "The resistivity times λ is 14.8 × 10⁻¹⁶ Ω m² in the ab plane and 22.5 along c, with a harmonic mean of 16.7."]}, "run_times": {"this_property": ["r²SCAN single point with band energies, 4 runs (5 atoms, 400 k-points): from 19 s (bands at 65 k-points) to 29 s (bands at 161 k-points) on 4 vCPUs (AMD EPYC), summing to 98 s.", "r²SCAN single point with band energies (5 atoms, 400 k-points, bands at 338 k-points): 10 s on 16 vCPUs (AMD EPYC).", "BoltzTraP2, band interpolation and Boltzmann transport, 3 runs (5 atoms, 5 bands): from 9 s (65 irreducible k-points) to 11 s (338 irreducible k-points) on 4 vCPUs (Intel Xeon), summing to 29 s.", "Together these used 11 vCPU-minutes."]}}